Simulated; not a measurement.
{"formula": "CaPdAu4", "space_group": "F-43m", "property": "orbital make-up of the electronic states", "method": {"name": "r²SCAN, with Löwdin's projections of the states", "program": "our DFT code", "known_error": "In our tests on 61 crystals, our DFT code and VASP agreed within 0.05 eV on a centre and 1 point on a share nine times in ten, but another choice of orbitals often changes a share by 10 to 60% of itself, and typically moves a centre by 0.1 eV, or by 0.3 for an early metal's d and 0.7 for a metal's p."}, "notes": ["Our DFT code projects the states on free atoms' orbitals, made orthogonal by Löwdin's method, and our own script averages over energy, so counts and shares are approximate.", "A shell's centre is the mean energy of the middle 80% of its filled states, over all its element's atoms, and its marks are the means around their 10% and 90% points. Its count includes its share of the bonds, so a formally empty shell has one too.", "Energies are from the Fermi level, and states are counted down to −12 eV. A shell may have gaps between its marks, so its centre is a mean and needn't be a level. Weight in a distant band can pull a mark far out, and the centre too.", "Densities of states are of both spins, and are converged to about 5%, except beside narrow peaks and in dips. Those at the Fermi level are averaged over about 0.1 eV, so beside a steep edge they take in its tail.", "The empty d shell of Ca is projected on for the shares, and not for the counts.", "The d shell of Ca is wide enough to take in part of the neighbours' states, so its weight at the Fermi level can be too high.", "These states are calculated without spin–orbit coupling, which would split Au 5d."], "caution": "Some of these results are doubtful; see the notes after them.", "structure": {"cell": {"a": 7.738}, "sites": [["Ca", "4a", 0, 0, 0], ["Pd", "4c", 0.25, 0.25, 0.25], ["Au", "16e", 0.6246, 0.6246, 0.6246]], "relaxed_in": "r²SCAN", "starting_structure": "a calculated one from the Alexandria database"}, "values": {"filled_shells": {"Pd 4d": {"electrons_per_atom": 9.7, "centre_eV": -1.58, "lower_mark_eV": -3.2, "upper_mark_eV": -1.1}, "Au 5d": {"electrons_per_atom": 9.7, "centre_eV": -4.63, "lower_mark_eV": -6.4, "upper_mark_eV": -2.6}}, "states_at_the_fermi_level_per_eV_per_atom": 0.23, "mean_states_per_eV_per_atom_in_ranges_from_the_fermi_level": {"−1.5 to 0 eV": 0.86, "−0.3 to 0 eV": 0.22, "0 to 0.3 eV": 0.24, "0 to 1.5 eV": 0.37}, "shares_at_the_fermi_level_percent": {"Au 5d": 16, "Pd 4d": 12, "Ca 3d": 11, "the rest": 60}, "states_at_the_fermi_level_per_eV_per_atom_of_its_element": {"Ca 3d": 0.15, "Pd 4d": 0.17, "Au 5d": 0.056}}, "ground_state": {"method": "r²SCAN", "program": "our DFT code", "energy_above_hull_meV_per_atom": 51, "magnetic_order": "none"}, "notes_on_the_results": {"notes": ["Within 1.5 eV of the Fermi level the density of states, per eV and atom and averaged over about 0.1 eV, is highest (3.84) at −1.45 eV. It stays above half of that from −1.63 to −1.27 eV, which reaches beyond those 1.5 eV. Within 1.5 eV of the Fermi level it is lowest (0.22) at −0.10 eV.", "The rest of the states lies in shells that aren't named, such as most elements' outer s, or in no orbital, as between the atoms. At the Fermi level it is so large that the named shells are a poor description. Most metals' empty p shells aren't projected on, so their neighbours' counts and shares take in part of that weight."]}, "run_times": {"this_property": ["Our DFT code, r²SCAN single point with density of states, 2 runs (6 atoms, 8×8×8 k-mesh, 15×15×15 k-mesh for the density of states): 35 to 38 s each on 4 vCPUs (AMD EPYC).", "Of these, the runs added for the analysis of the shells (methods run: r²SCAN) used 2.3 vCPU-minutes.", "Of these, the runs added for the analysis of the Fermi level (methods run: r²SCAN) used 2.5 vCPU-minutes.", "A calculation may also rest on runs that weren't added for it."]}}